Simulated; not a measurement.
{"formula": "LaRhTeO6", "space_group": "P-31c", "property": "Seebeck coefficient against doping and temperature", "of": {"carriers": "electrons"}, "method": {"name": "Boltzmann equation at a constant relaxation time, on r²SCAN's bands with spin–orbit coupling", "program": "The DFT code and BoltzTraP2 26.3.1", "known_error": "In our only tests with gaps over 1 eV in r²SCAN, on three oxides and TiCoSb, whose gaps reach 2.2 eV, it fell short of all 14 measured coefficients, typically by a third. Our checks add no k-points between the lines that a note describes, so a value can occasionally be off by several times what they show, above all where many bands cross near an edge, as in a supercell."}, "notes": ["Each mass is that of one parabolic band with as many electrons and the same conductivity or Seebeck coefficient.", "The values without an axis are for grains of all orientations side by side.", "While one sign of carrier conducts, the coefficient depends on how the relaxation time changes with energy, and not on its length. The second set of values has scattering in proportion to the density of states, which in doped crystals missed measurements by more, nearly always falling short, and sometimes had the wrong sign.", "Doping only moves the Fermi level in the static crystal's bands, which is crude at 10²¹ per cm³. Phonon drag and polarons are left out, and whether the crystal can be so doped or so heated isn't calculated.", "The remaining notes are on the crystal's structure and ground state.", "In our tests on compounds of Rh, Ir, Pd, Pt or Au with oxygen or a halogen, the gap in r²SCAN was typically 30 to 50% narrower than HSE06's, which may itself be too wide."], "caution": "Some of these results are doubtful; see the notes after them.", "structure": {"cell": {"a": 5.238, "c": 10.396}, "sites": [["La", "2b", 0, 0, 0], ["Rh", "2c", "1/3", "2/3", 0.25], ["Te", "2d", "2/3", "1/3", 0.25], ["O", "12i", 0.0135, 0.3723, 0.6457]], "relaxed_in": "r²SCAN", "starting_structure": "a calculated one from the Alexandria database"}, "values": {"net_doping_per_cm3": [1e+18, 1e+19, 1e+20, 1e+21], "seebeck_coefficient_microvolt_per_K": {"300 K": [-752, -554, -355, -155], "600 K": [-796, -597, -399, -198], "900 K": [-820, -622, -424, -223]}, "seebeck_coefficient_with_scattering_by_density_of_states_microvolt_per_K": {"300 K": [-746, -547, -348, -140], "600 K": [-777, -578, -379, -176], "900 K": [-801, -602, -404, -202]}, "seebeck_coefficient_by_axis_microvolt_per_K": {"a": {"300 K": [-760, -562, -363, -161], "600 K": [-799, -601, -402, -200], "900 K": [-821, -622, -424, -223]}, "c": {"300 K": [-714, -516, -317, -116], "600 K": [-773, -575, -377, -181], "900 K": [null, null, null, null]}}, "conductivity_over_relaxation_time_1e18_per_ohm_m_s": {"300 K": [0.007, 0.07, 0.7, 7.0], "600 K": [0.0061, 0.061, 0.61, 5.8], "900 K": [0.0049, 0.049, 0.48, 4.6]}, "conductivity_over_relaxation_time_by_axis_1e18_per_ohm_m_s": {"a": {"300 K": [0.0087, 0.087, 0.87, 9.1], "600 K": [0.0079, 0.079, 0.79, 7.6], "900 K": [0.0064, 0.064, 0.63, 6.0]}, "c": {"300 K": [0.0036, 0.036, 0.35, 3.0], "600 K": [0.0024, 0.024, 0.24, 2.1], "900 K": [null, null, null, null]}}, "fermi_level_above_the_conduction_band_bottom_eV": {"300 K": [-0.17, -0.11, -0.05, 0.02], "600 K": [-0.39, -0.27, -0.15, -0.01], "900 K": [-0.62, -0.44, -0.26, -0.07]}, "conductivity_mass_in_electron_masses": {"300 K": [4.0, 4.0, 4.0, 4.0], "600 K": [4.6, 4.6, 4.6, 4.9], "900 K": [5.8, 5.8, 5.8, 6.2]}, "seebeck_mass_in_electron_masses": {"300 K": [7.4, 7.4, 7.3, 6.4], "600 K": [5.2, 5.2, 5.1, 4.7], "900 K": [4.2, 4.2, 4.2, 3.9]}, "highest_power_factor_over_relaxation_time_1e10_W_per_m_K2_s": {"300 K": 17, "600 K": 23, "900 K": 23}, "doping_at_that_power_factor_per_cm3": {"300 K": 8e+20, "600 K": 1e+21, "900 K": 1e+21}, "seebeck_coefficient_at_that_power_factor_microvolt_per_K": {"300 K": -175, "600 K": -198, "900 K": -223}, "gap_of_these_bands_eV": 2.51}, "ground_state": {"method": "r²SCAN", "program": "dft", "energy_above_hull_meV_per_atom": 0, "magnetic_order": "none"}, "notes_on_the_results": {"notes": ["The bands have a gap of 2.51 eV, against a gap of 2.55 eV without spin–orbit coupling. r²SCAN puts empty f bands too low and filled ones too high, so these results would be unreliable if the narrow f bands of La lay near a band edge, which this calculation doesn't tell.", "Within 0.3 eV of their bottom, the conduction bands have minima at a point near k = (0.39, 0.2, 0.47) (2 valleys), at a point near k = (0.67, −0.33, 0.17) (2 valleys, 0.06 eV higher), at L (3 valleys, 0.15 eV higher), at M (3 valleys, 0.25 eV higher) and further off at other points. Here k is in the reciprocal axes of the conventional cell. Valleys with a barrier of under 15 meV between them count as one. Where two bands cross, the interpolation can make the crossing look like a valley.", "The sums count the calculated bands' states within 1.2 eV of the band edges, with BoltzTraP2's limit on the Fermi function's argument (fd._FD_XMAX) set to 60. For the second set, our script finds the mean squared velocity at each energy in bins of 0.005 meV, on up to eight randomly shifted k-meshes.", "BoltzTraP2 interpolated the bands from 100 k-points that symmetry leaves distinct, and misses further points near the edges by about 3 meV. The crystal's lattice planes lie up to 10.4 Å apart, so each k-point near a band edge was put on a line of 16 across the zone, at right angles to those planes. As a check, the sums were repeated with lines of half as many, and with a Fourier series that is smoother from one line to the next, each time with other random shifts. That changes the given tables of Seebeck coefficients and conductivities by 5% or less, with a coefficient's size taken as at least 86 μV/K and at most 500. Any that it changes by over 5%, or doesn't give, is null, as is an axis's coefficient wherever its conductivity is. So is any mass or power factor that rests on one, or itself changes by over 10%, or whose best doping isn't settled.", "The highest power factor is sought among the dopings of 10¹⁷ to 10²¹ per cm³ that give the coefficient the carriers' own sign, and leave the Fermi level within 0.5 eV of the gap. At 600 and 900 K it is still rising at one of those limits."]}, "run_times": {"this_property": ["r²SCAN+SOC single point with band energies, 2 runs (18 atoms, 48 k-points, bands at 28 k-points): 14 to 15 s each on 16 vCPUs (AMD EPYC).", "r²SCAN+SOC single point with band energies (18 atoms, 48 k-points, bands at 78 k-points): 3.1 min on 4 vCPUs (Intel Xeon).", "BoltzTraP2, band interpolation and Boltzmann transport, 3 runs (18 atoms, 12 bands): from 15 s to 31 s (both of those: 100 irreducible k-points) on 4 vCPUs (AMD EPYC), summing to 64 s.", "BoltzTraP2, band interpolation and search for valleys (18 atoms, 12 bands, 28 irreducible k-points): 3 s on 4 vCPUs (Intel Xeon).", "Together these used 25 vCPU-minutes."]}}